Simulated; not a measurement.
{"formula": "Rb2TlGaBr4", "space_group": "P2/m", "property": "relaxed structure and formation energy", "method": {"name": "r²SCAN+rVV10", "program": "our DFT code"}, "notes": ["A learned potential took the relaxation's first steps, and DFT finished it. No distortion of lower symmetry was looked for, except any that an order of spins or orbitals brings, so the crystal may be unstable against one.", "The values with spin–orbit coupling rest on a further run, with no atom moved. All the others leave it out. In our tests on six compounds, our DFT code and VASP differed by 0.01 eV per atom on average in the coupling's effect on the formation energy.", "The hull is built from a list of measured and predicted phases of these elements, in the same method. Most of those were relaxed by a learned potential and then loosely by DFT, which in a few left the potential's cell as it was.", "Without spin–orbit coupling, which lowers free atoms of Tl, Pb, Bi and Po, the cohesive energy is too high.", "A label such as Rb1 counts that element's sites, in the structure's order.", "The formation energy is relative to bcc Rb, hcp Tl, α-Ga and solid Br₂.", "Our list of phases has no other structure of this formula, so none was compared.", "Without spin–orbit coupling, the gap in r²SCAN+rVV10 of a halide of Tl or Pb is typically about 10% too narrow."], "values": {"formation_energy_eV_per_atom": -1.319, "energy_above_hull_meV_per_atom": 96, "cohesive_energy_eV_per_atom": 2.94, "band_gap_eV": 3.26, "gap_is_direct": false, "least_direct_gap_eV": 3.34, "density_g_per_cm3": 4.34, "volume_Å3_per_atom": 36.57, "magnetic_order": "none", "formation_energy_with_spin_orbit_eV_per_atom": -1.296, "band_gap_with_spin_orbit_eV": 3.16, "least_direct_gap_with_spin_orbit_eV": 3.24, "dimensions_of_bonding": 3, "is_polar": false, "nearest_neighbours_Å": {"Ga–Br": 3.2, "Tl–Br": 3.29, "Rb–Br": 3.35}, "neighbours": {"Rb1": "6 Br (4 at 3.43 and 2 at 3.44 Å) [RbBr₆ octahedron, angles 87 to 93°]", "Rb2": "6 Br at 3.35 Å [RbBr₆ octahedron, angles 86 to 94°]", "Tl": "6 Br (4 at 3.29 and 2 at 3.30 Å) [TlBr₆ octahedron, angles 86 to 94°]", "Ga": "6 Br (2 at 3.20 and 4 at 3.21 Å) [GaBr₆ octahedron, angles 86 to 94°]", "Br1": "1 Ga at 3.20 Å, 2 Tl at 3.29 Å and 3 Rb (2 at 3.35 and 1 at 3.44 Å)", "Br2": "2 Ga at 3.21 Å, 1 Tl at 3.30 Å and 3 Rb (1 at 3.35 and 2 at 3.43 Å)"}, "lowest_mixture_of_other_formulas": [{"formula": "RbBr", "space_group": "Pm-3m", "share_of_atoms": 0.375, "formation_energy_eV_per_atom": -1.985, "structure_is_from": "the Materials Project"}, {"formula": "RbGaBr3", "space_group": "P2_1/c", "share_of_atoms": 0.312, "formation_energy_eV_per_atom": -1.383, "structure_is_from": "Alexandria"}, {"formula": "TlBr", "space_group": "Pm-3m", "share_of_atoms": 0.25, "formation_energy_eV_per_atom": -0.954, "structure_is_from": "the Materials Project"}, {"formula": "Ga", "share_of_atoms": 0.062}], "energy_above_that_mixture_meV_per_atom": 96}, "structure": {"cell": {"a": 8.099, "b": 4.703, "c": 8.151, "beta": 109.55}, "sites": [["Rb", "1a", 0, 0, 0], ["Rb", "1f", 0, 0.5, 0.5], ["Tl", "1e", 0.5, 0.5, 0], ["Ga", "1g", 0.5, 0, 0.5], ["Br", "2m", 0.263, 0, 0.7454], ["Br", "2n", 0.2683, 0.5, 0.2643]], "relaxed_in": "r²SCAN+rVV10", "before_relaxation": {"source": "a calculated one from the Alexandria database", "space_group": "P2/m", "cell": {"a": 8.265, "b": 4.813, "c": 8.327, "beta": 109.62}, "sites": [["Rb", "1a", 0, 0, 0], ["Rb", "1f", 0, 0.5, 0.5], ["Tl", "1e", 0.5, 0.5, 0], ["Ga", "1g", 0.5, 0, 0.5], ["Br", "2m", 0.2633, 0, 0.7437], ["Br", "2n", 0.2704, 0.5, 0.2672]]}}, "notes_on_the_results": {"notes": ["Through its 6 Br, Tl shares edges with 2 Tl and 4 Ga. Through its 6 Br, Ga shares edges with 4 Tl and 2 Ga. That count leaves out Rb.", "The RbBr in the mixture lies 3 meV per atom below its usual form, which is in space group Fm-3m (COD 9009737).", "No moments survive from a start with parallel spins.", "The band gap is indirect, from the zone-boundary point k = (0, 0.5, 0.5) to the zone-boundary point k = (0.5, 0, 0). The least direct gap lies at the zone-boundary point k = (0.5, 0, 0). Here k is in the reciprocal axes of the conventional cell."], "on_the_method": {"known_error": "On compounds with a large volume per atom in our tests, it missed measured formation enthalpies by 0.06 eV per atom and volumes by 1.7% on average. Its competing phases and elements may have used any of our builds. Put on one zero, their energies agreed within 0.13 meV per atom in nine of ten, but about one magnetic run in fifty ended in another state."}}, "run_times": {"relaxation_and_ground_state": ["The learned potential PET-MAD, first guess at the structure, which DFT may not use (8 atoms): 15 s on 4 vCPUs (AMD EPYC).", "Our DFT code, r²SCAN+rVV10 single point, 2 runs (8 atoms): 5 s (24 k-points) and 11 s (32 k-points, spin-polarised) on 4 vCPUs (Intel Xeon).", "Our DFT code, r²SCAN+rVV10 relaxation (8 atoms, 32 k-points, 6 steps): 20 s on 4 vCPUs (Intel Xeon).", "Our DFT code, r²SCAN+rVV10 relaxation (8 atoms, 140 k-points, 3 steps): 7 s on 16 vCPUs (Intel Xeon).", "Our DFT code, r²SCAN+rVV10 single point with band energies, 2 runs (8 atoms, 32 k-points): 9 s (bands at 63 k-points) and 12 s (bands at 98 k-points) on 16 vCPUs (Intel Xeon).", "Our DFT code, r²SCAN+rVV10+SOC single point with band energies (8 atoms, 24 k-points, bands at 13 k-points): 6 s on 16 vCPUs (Intel Xeon).", "Together these used 12 vCPU-minutes."]}}